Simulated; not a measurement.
{"formula": "ScRuSi2", "space_group": "Pnma", "property": "electric field gradients and quadrupole couplings", "method": {"name": "r²SCAN", "program": "dft", "known_error": "In our tests on 74 crystals, 83 quadrupole couplings of various elements lay typically 10% from the measured ones, and within 25% four times in five, though small ones can be far off."}, "notes": ["The gradients are for atoms at rest. Vzz is the tensor's principal value of largest size. A coupling is the size of eQVzz/h, for the isotope's tabulated quadrupole moment Q (Stone, IAEA, INDC(NDS)-0833, 2021). A site's number counts its element's sites in the structure's order."], "caution": "Some of these results are doubtful; see the notes after them.", "values": {"sites": {"Sc": {"Vzz_1e21_V_per_m2": -2.87, "asymmetry": 0.68, "Vzz_axis": "at 83° to its shortest bond (to Si)", "isotope": "45Sc", "quadrupole_coupling_size_MHz": 15.3, "highest_NQR_line_MHz": 3.11}, "Ru": {"Vzz_1e21_V_per_m2": -4.03, "asymmetry": 0.1, "isotope": "101Ru", "quadrupole_coupling_size_MHz": 44.8, "highest_NQR_line_MHz": 13.4}, "Si1": {"Vzz_1e21_V_per_m2": 2.74, "asymmetry": 0.61}, "Si2": {"Vzz_1e21_V_per_m2": -0.96, "asymmetry": 0.34}}}, "structure": {"cell": {"a": 6.376, "b": 4.011, "c": 9.652}, "sites": [["Sc", "4c", 0.2258, 0.25, 0.1852], ["Ru", "4c", 0.091, 0.25, 0.9023], ["Si", "4c", 0.247, 0.25, 0.4786], ["Si", "4c", 0.4661, 0.25, 0.838]], "relaxed_in": "r²SCAN", "starting_structure": "a calculated one from the Alexandria database"}, "ground_state": {"method": "r²SCAN", "program": "dft", "energy_above_hull_meV_per_atom": 62, "magnetic_order": "none"}, "notes_on_the_results": {"notes": ["At Ru, Si1 and Si2, a coarser mesh of k-points may change the gradient by up to a quarter, or by 0.04 × 10²¹ V/m² where it is small."]}, "run_times": {"this_property": ["r²SCAN single point with electric field gradients, 2 runs (16 atoms): 6 s (360 k-points) and 15 s (770 k-points) on 16 vCPUs (AMD EPYC)."]}}